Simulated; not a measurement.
{"formula": "K2HF", "space_group": "R-3m", "property": "electric field gradients and quadrupole couplings", "method": {"name": "r²SCAN", "program": "dft", "known_error": "In our tests on 74 crystals, 83 quadrupole couplings of various elements lay typically 10% from the measured ones, and within 25% four times in five, though small ones can be far off."}, "notes": ["The gradients are for atoms at rest. Vzz is the tensor's principal value of largest size. A coupling is the size of eQVzz/h, for the isotope's tabulated quadrupole moment Q (Stone, IAEA, INDC(NDS)-0833, 2021).", "Our tests had no ²H.", "The remaining notes are on the crystal's structure and ground state.", "The gap in r²SCAN is typically 20 to 30% too narrow, by our tests."], "values": {"sites": {"K": {"Vzz_1e21_V_per_m2": 0.101, "asymmetry": 0.0, "Vzz_axis": "along c", "isotope": "39K", "quadrupole_coupling_size_MHz": 0.148, "highest_NQR_line_MHz": 0.074}, "H": {"Vzz_1e21_V_per_m2": 0.016, "asymmetry": 0.0, "isotope": "2H", "quadrupole_coupling_size_MHz": 0.0011, "highest_NQR_line_MHz": 0.0009}, "F": {"Vzz_1e21_V_per_m2": -0.24, "asymmetry": 0.0}}}, "structure": {"cell": {"a": 3.861, "c": 18.922}, "sites": [["K", "6c", 0, 0, 0.2459], ["H", "3a", 0, 0, 0], ["F", "3b", 0, 0, 0.5]], "relaxed_in": "r²SCAN", "starting_structure": "a calculated one from the Alexandria database"}, "ground_state": {"method": "r²SCAN", "program": "dft", "energy_above_hull_meV_per_atom": 5, "magnetic_order": "none"}, "run_times": {"this_property": ["r²SCAN single point with electric field gradients (4 atoms, 500 k-points): 3 s on 4 vCPUs (Intel Xeon)."]}}